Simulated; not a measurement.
{"formula": "K2AgVSe4", "space_group": "Fddd", "property": "electric field gradients and quadrupole couplings", "method": {"name": "r²SCAN+rVV10", "program": "dft", "known_error": "In our tests on 74 crystals, 83 quadrupole couplings of various elements lay typically 10% from the measured ones, and within 25% four times in five, though small ones can be far off."}, "notes": ["The gradients are for atoms at rest. Vzz is the tensor's principal value of largest size. A coupling is the size of eQVzz/h, for the isotope's tabulated quadrupole moment Q (Stone, IAEA, INDC(NDS)-0833, 2021).", "The remaining notes are on the crystal's structure and ground state.", "r²SCAN+rVV10 puts Cu's and Ag's filled d levels too high, so such a compound's gap is typically 0.6 to 1.1 eV too narrow, and can close."], "caution": "Some of these results are doubtful; see the notes after them.", "structure": {"origin_choice": 2, "cell": {"a": 5.949, "b": 13.206, "c": 22.789}, "sites": [["K", "16g", 0.125, 0.125, 0.4416], ["Ag", "8a", 0.125, 0.125, 0.125], ["V", "8b", 0.125, 0.125, 0.625], ["Se", "32h", 0.0833, 0.2708, 0.935]], "relaxed_in": "r²SCAN+rVV10", "starting_structure": "a measured one from the Crystallography Open Database"}, "values": {"sites": {"K": {"Vzz_1e21_V_per_m2": 0.71, "asymmetry": 0.2, "isotope": "39K", "quadrupole_coupling_size_MHz": 1.04, "highest_NQR_line_MHz": 0.524}, "Ag": {"Vzz_1e21_V_per_m2": -4.67, "asymmetry": 0.22}, "V": {"Vzz_1e21_V_per_m2": 1.64, "asymmetry": 0.78, "Vzz_axis": "along a", "isotope": "51V", "quadrupole_coupling_size_MHz": 2.06, "highest_NQR_line_MHz": 0.413}, "Se": {"Vzz_1e21_V_per_m2": -9.17, "asymmetry": 0.85}}}, "ground_state": {"method": "r²SCAN+rVV10", "program": "dft", "energy_above_hull_meV_per_atom": 0, "magnetic_order": "none"}, "notes_on_the_results": {"notes": ["By Löwdin's projections, V's d orbitals hold 3.80 electrons, and dxy + dx²−y² − (dxz + dyz)/2 − dz² is +0.05, with z along the axis of Vzz. These counts move charge from anions to cations, so they compare only between sites with like neighbours, and to about 0.03 electron. A positive imbalance makes Vzz more positive, but uneven p orbitals, which aren't counted, often outweigh it.", "Where the asymmetry is near 1, Vzz's sign and axis say little."]}, "run_times": {"this_property": ["r²SCAN+rVV10 single point with electric field gradients (16 atoms, 120 k-points): 16 s on 16 vCPUs (AMD EPYC).", "r²SCAN+rVV10 single point (16 atoms, 120 k-points): 26 s on 16 vCPUs (AMD EPYC).", "Together these used 11 vCPU-minutes."]}}